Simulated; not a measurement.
{"material": "amorphous Sn₀.₆Sc₀.₄O₁.₈ on 4H-SiC", "family": "amorphous insulators on GaN and silicon carbide", "design": {"channel": "4H-SiC", "host": "Sn", "guest": "Sc", "share": 0.4, "nitrogen": 0}, "what": "one periodic stack of amorphous Sn₀.₆Sc₀.₄O₁.₈ and 4H-SiC(0001), with two interfaces", "formula": "Sc14Sn21C120H24O75Si120", "method": "Quenched from the melt with the learned potential PET-MAD, and partly relaxed in r²SCAN with the channel's inner planes held. The barriers use this stack's line-up, HSE06 edges for the channel, and dielectric-dependent PBE0 edges for the vibrating glass. The channel is two mirrored halves, whose backs are capped with hydrogen and face each other across a gap.", "check_against_measurements": {"summary": "Barriers for holes were compared with 18 photoemission values from three groups, mostly of simple oxides on GaN. A change of insulator within one group's values was 0.63 eV off, against 1.03 eV for predicting no change, but among the metal oxides alone it was hardly better than predicting no change. Barriers for electrons failed the same check (1.6 eV off, no better than no change), and oxynitrides, the interface's own dipole and the other properties are unchecked.", "properties": {"barrier for holes": {"bar": "missed, with an error in a change of 0.63 eV, where 0.5 was allowed and predicting no change gives 1.03", "least_change_taken_as_resolved": "0.65 eV"}}, "failed": {"barrier for electrons": "an error in a change of 1.63 eV, against a bar of 0.50 and 1.60 for predicting no change"}}, "known_limit": "Against 12 measured cases on GaN and SiC, ten of this method's conduction edges were within about 0.8 eV, as often high as low. MgO's was about 3 eV too low, and that of an oxide of Al and Ti 1.5 eV too high. So a change in the barrier for electrons between insulators was no better than predicting none.", "caveats": ["By our own rule, a cell is partly crystallised if its cations' strongest Bragg peak is over half a perfect crystal's. Glassy ones have 0.15 to 0.4 of it, and some lie between.", "The hybrid's gaps of these glasses can miss those of real films by about 2 eV either way. Silica's is 9.9 eV against a measured 8.9 (Afanas'ev and Stesmans, 2000), and MgO's barriers on GaN are 2.3 eV for holes and 0.1 for electrons, against a measured 1.2 and 2.8 (Supardan and colleagues, 2019)."], "quench_ps": 13.8, "partly_crystallised": false, "strongest_bragg_peak_of_the_cations": 0.385, "barriers_ev": {"electrons": -0.974, "holes": 1.808}, "r2scan_gap_at_one_k_point_ev": 1.949, "largest_force_left_ev_angstrom": 0.093, "structure_from_learned_potential": {"lattice_angstrom": [[9.228, 5.328, 0.0], [-9.228, 5.328, 0.0], [0.0, 0.0, 44.626]], "sites_fractional": [["Si", 0.9983, 0.4992, 0.6142], ["Si", 0.1651, 0.8325, 0.6142], ["Si", 0.9987, 0.0006, 0.6148], ["Si", 0.1646, 0.3324, 0.6152], ["Si", 0.331, 0.6641, 0.6166], ["Si", 0.3329, 0.1669, 0.6133], ["Si", 0.4994, 0.4971, 0.6137], ["Si", 0.6647, 0.8342, 0.6137], ["Si", 0.4962, 0.9978, 0.6145], ["Si", 0.6647, 0.3328, 0.6139], ["Si", 0.832, 0.6663, 0.6142], ["Si", 0.8306, 0.1647, 0.6144], ["C", 0.166, 0.6662, 0.6005], ["C", 0.3311, 0.9996, 0.5999], ["C", 0.1653, 0.1662, 0.6005], ["C", 0.332, 0.4978, 0.601], ["C", 0.4976, 0.8314, 0.6005], ["C", 0.4983, 0.3318, 0.5993], ["C", 0.665, 0.6665, 0.6003], ["C", 0.8323, 0.9997, 0.6003], ["C", 0.6653, 0.1653, 0.6005], ["C", 0.8318, 0.5002, 0.6], ["C", 0.9983, 0.8336, 0.6005], ["C", 0.9981, 0.3313, 0.6005], ["Si", 0.1668, 0.6666, 0.5582], ["Si", 0.3329, 0.9999, 0.5577], ["Si", 0.1664, 0.1667, 0.5579], ["Si", 0.3328, 0.4997, 0.5583], ["Si", 0.4992, 0.8327, 0.5582], ["Si", 0.4996, 0.333, 0.5574], ["Si", 0.6662, 0.6666, 0.5578], ["Si", 0.8331, 0.0001, 0.5578], ["Si", 0.6666, 0.1664, 0.558], ["Si", 0.8332, 0.5002, 0.5579], ["Si", 0.9998, 0.8334, 0.5579], ["Si", 0.9997, 0.3329, 0.558], ["C", 0.1667, 0.5, 0.5437], ["C", 0.3333, 0.8333, 0.5437], ["C", 0.1667, 1.0, 0.5437], ["C", 0.3333, 0.3333, 0.5437], ["C", 0.5, 0.6667, 0.5437], ["C", 0.5, 0.1667, 0.5437], ["C", 0.6667, 0.5, 0.5437], ["C", 0.8333, 0.8333, 0.5437], ["C", 0.6667, 1.0, 0.5437], ["C", 0.8333, 0.3333, 0.5437], ["C", 0.0, 0.6667, 0.5437], ["C", 0.0, 0.1667, 0.5437], ["Si", 0.1667, 0.5, 0.5012], ["Si", 0.3333, 0.8333, 0.5012], ["Si", 0.1667, 1.0, 0.5012], ["Si", 0.3333, 0.3333, 0.5012], ["Si", 0.5, 0.6667, 0.5012], ["Si", 0.5, 0.1667, 0.5012], ["Si", 0.6667, 0.5, 0.5012], ["Si", 0.8333, 0.8333, 0.5012], ["Si", 0.6667, 1.0, 0.5012], ["Si", 0.8333, 0.3333, 0.5012], ["Si", 0.0, 0.6667, 0.5012], ["Si", 0.0, 0.1667, 0.5012], ["C", 0.1667, 0.6667, 0.4871], ["C", 0.3333, 0.0, 0.4871], ["C", 0.1667, 0.1667, 0.4871], ["C", 0.3333, 0.5, 0.4871], ["C", 0.5, 0.8333, 0.4871], ["C", 0.5, 0.3333, 0.4871], ["C", 0.6667, 0.6667, 0.4871], ["C", 0.8333, 0.0, 0.4871], ["C", 0.6667, 0.1667, 0.4871], ["C", 0.8333, 0.5, 0.4871], ["C", 0.0, 0.8333, 0.4871], ["C", 0.0, 0.3333, 0.4871], ["Si", 0.1667, 0.6667, 0.4448], ["Si", 0.3333, 0.0, 0.4448], ["Si", 0.1667, 0.1667, 0.4448], ["Si", 0.3333, 0.5, 0.4448], ["Si", 0.5, 0.8333, 0.4448], ["Si", 0.5, 0.3333, 0.4448], ["Si", 0.6667, 0.6667, 0.4448], ["Si", 0.8333, 0.0, 0.4448], ["Si", 0.6667, 0.1667, 0.4448], ["Si", 0.8333, 0.5, 0.4448], ["Si", 0.0, 0.8333, 0.4448], ["Si", 0.0, 0.3333, 0.4448], ["C", 1.0, 0.5, 0.4308], ["C", 0.1667, 0.8333, 0.4308], ["C", 0.0, 0.0, 0.4308], ["C", 0.1667, 0.3333, 0.4308], ["C", 0.3333, 0.6667, 0.4308], ["C", 0.3333, 0.1667, 0.4308], ["C", 0.5, 0.5, 0.4308], ["C", 0.6667, 0.8333, 0.4308], ["C", 0.5, 1.0, 0.4308], ["C", 0.6667, 0.3333, 0.4308], ["C", 0.8333, 0.6667, 0.4308], ["C", 0.8333, 0.1667, 0.4308], ["Si", 1.0, 0.5, 0.3884], ["Si", 0.1667, 0.8333, 0.3884], ["Si", 0.0, 0.0, 0.3884], ["Si", 0.1667, 0.3333, 0.3884], ["Si", 0.3333, 0.6667, 0.3884], ["Si", 0.3333, 0.1667, 0.3884], ["Si", 0.5, 0.5, 0.3884], ["Si", 0.6667, 0.8333, 0.3884], ["Si", 0.5, 1.0, 0.3884], ["Si", 0.6667, 0.3333, 0.3884], ["Si", 0.8333, 0.6667, 0.3884], ["Si", 0.8333, 0.1667, 0.3884], ["C", 0.1667, 0.6667, 0.3743], ["C", 0.3333, 0.0, 0.3743], ["C", 0.1667, 0.1667, 0.3743], ["C", 0.3333, 0.5, 0.3743], ["C", 0.5, 0.8333, 0.3743], ["C", 0.5, 0.3333, 0.3743], ["C", 0.6667, 0.6667, 0.3743], ["C", 0.8333, 0.0, 0.3743], ["C", 0.6667, 0.1667, 0.3743], ["C", 0.8333, 0.5, 0.3743], ["C", 0.0, 0.8333, 0.3743], ["C", 0.0, 0.3333, 0.3743], ["H", 0.1667, 0.6667, 0.3503], ["H", 0.3333, 0.0, 0.3503], ["H", 0.1667, 0.1667, 0.3503], ["H", 0.3333, 0.5, 0.3503], ["H", 0.5, 0.8333, 0.3503], ["H", 0.5, 0.3333, 0.3503], ["H", 0.6667, 0.6667, 0.3503], ["H", 0.8333, 0.0, 0.3503], ["H", 0.6667, 0.1667, 0.3503], ["H", 0.8333, 0.5, 0.3503], ["H", 0.0, 0.8333, 0.3503], ["H", 0.0, 0.3333, 0.3503], ["Si", 0.9999, 0.5041, 0.0001], ["Si", 0.1649, 0.8364, 0.9992], ["Si", 0.0019, 0.0082, 0.9977], ["Si", 0.1702, 0.3368, 0.0017], ["Si", 0.334, 0.6698, 0.0002], ["Si", 0.3335, 0.1675, 0.9984], ["Si", 0.503, 0.5036, 0.001], ["Si", 0.6669, 0.8355, 0.9988], ["Si", 0.5025, 0.0053, 0.0013], ["Si", 0.6683, 0.3348, 0.9986], ["Si", 0.8336, 0.6707, 0.0007], ["Si", 0.8324, 0.169, 0.0006], ["C", 0.1672, 0.6707, 0.0138], ["C", 0.3324, 0.0009, 0.0136], ["C", 0.1687, 0.1691, 0.0141], ["C", 0.3362, 0.5041, 0.0146], ["C", 0.5013, 0.8363, 0.0139], ["C", 0.5012, 0.3346, 0.013], ["C", 0.6678, 0.6705, 0.0142], ["C", 0.8331, 0.0017, 0.0134], ["C", 0.668, 0.1711, 0.0147], ["C", 0.8325, 0.5024, 0.014], ["C", 0.0006, 0.8387, 0.0133], ["C", 0.0011, 0.3367, 0.014], ["Si", 0.1668, 0.6677, 0.0562], ["Si", 0.3326, 0.9999, 0.0561], ["Si", 0.167, 0.1665, 0.0561], ["Si", 0.3339, 0.5007, 0.0567], ["Si", 0.5005, 0.8339, 0.0563], ["Si", 0.5001, 0.3332, 0.0558], ["Si", 0.667, 0.6675, 0.0565], ["Si", 0.8333, 0.0, 0.0559], ["Si", 0.667, 0.1677, 0.0566], ["Si", 0.8328, 0.5001, 0.0562], ["Si", 0.0004, 0.8348, 0.0559], ["Si", 0.0, 0.3338, 0.0564], ["C", 0.1667, 0.5, 0.0704], ["C", 0.3333, 0.8333, 0.0704], ["C", 0.1667, 1.0, 0.0704], ["C", 0.3333, 0.3333, 0.0704], ["C", 0.5, 0.6667, 0.0704], ["C", 0.5, 0.1667, 0.0704], ["C", 0.6667, 0.5, 0.0704], ["C", 0.8333, 0.8333, 0.0704], ["C", 0.6667, 1.0, 0.0704], ["C", 0.8333, 0.3333, 0.0704], ["C", 0.0, 0.6667, 0.0704], ["C", 0.0, 0.1667, 0.0704], ["Si", 0.1667, 0.5, 0.1128], ["Si", 0.3333, 0.8333, 0.1128], ["Si", 0.1667, 1.0, 0.1128], ["Si", 0.3333, 0.3333, 0.1128], ["Si", 0.5, 0.6667, 0.1128], ["Si", 0.5, 0.1667, 0.1128], ["Si", 0.6667, 0.5, 0.1128], ["Si", 0.8333, 0.8333, 0.1128], ["Si", 0.6667, 1.0, 0.1128], ["Si", 0.8333, 0.3333, 0.1128], ["Si", 0.0, 0.6667, 0.1128], ["Si", 0.0, 0.1667, 0.1128], ["C", 0.1667, 0.6667, 0.127], ["C", 0.3333, 0.0, 0.127], ["C", 0.1667, 0.1667, 0.127], ["C", 0.3333, 0.5, 0.127], ["C", 0.5, 0.8333, 0.127], ["C", 0.5, 0.3333, 0.127], ["C", 0.6667, 0.6667, 0.127], ["C", 0.8333, 0.0, 0.127], ["C", 0.6667, 0.1667, 0.127], ["C", 0.8333, 0.5, 0.127], ["C", 0.0, 0.8333, 0.127], ["C", 0.0, 0.3333, 0.127], ["Si", 0.1667, 0.6667, 0.1693], ["Si", 0.3333, 0.0, 0.1693], ["Si", 0.1667, 0.1667, 0.1693], ["Si", 0.3333, 0.5, 0.1693], ["Si", 0.5, 0.8333, 0.1693], ["Si", 0.5, 0.3333, 0.1693], ["Si", 0.6667, 0.6667, 0.1693], ["Si", 0.8333, 0.0, 0.1693], ["Si", 0.6667, 0.1667, 0.1693], ["Si", 0.8333, 0.5, 0.1693], ["Si", 0.0, 0.8333, 0.1693], ["Si", 0.0, 0.3333, 0.1693], ["C", 1.0, 0.5, 0.1833], ["C", 0.1667, 0.8333, 0.1833], ["C", 0.0, 0.0, 0.1833], ["C", 0.1667, 0.3333, 0.1833], ["C", 0.3333, 0.6667, 0.1833], ["C", 0.3333, 0.1667, 0.1833], ["C", 0.5, 0.5, 0.1833], ["C", 0.6667, 0.8333, 0.1833], ["C", 0.5, 1.0, 0.1833], ["C", 0.6667, 0.3333, 0.1833], ["C", 0.8333, 0.6667, 0.1833], ["C", 0.8333, 0.1667, 0.1833], ["Si", 1.0, 0.5, 0.2257], ["Si", 0.1667, 0.8333, 0.2257], ["Si", 0.0, 0.0, 0.2257], ["Si", 0.1667, 0.3333, 0.2257], ["Si", 0.3333, 0.6667, 0.2257], ["Si", 0.3333, 0.1667, 0.2257], ["Si", 0.5, 0.5, 0.2257], ["Si", 0.6667, 0.8333, 0.2257], ["Si", 0.5, 1.0, 0.2257], ["Si", 0.6667, 0.3333, 0.2257], ["Si", 0.8333, 0.6667, 0.2257], ["Si", 0.8333, 0.1667, 0.2257], ["C", 0.1667, 0.6667, 0.2398], ["C", 0.3333, 0.0, 0.2398], ["C", 0.1667, 0.1667, 0.2398], ["C", 0.3333, 0.5, 0.2398], ["C", 0.5, 0.8333, 0.2398], ["C", 0.5, 0.3333, 0.2398], ["C", 0.6667, 0.6667, 0.2398], ["C", 0.8333, 0.0, 0.2398], ["C", 0.6667, 0.1667, 0.2398], ["C", 0.8333, 0.5, 0.2398], ["C", 0.0, 0.8333, 0.2398], ["C", 0.0, 0.3333, 0.2398], ["H", 0.1667, 0.6667, 0.2638], ["H", 0.3333, 0.0, 0.2638], ["H", 0.1667, 0.1667, 0.2638], ["H", 0.3333, 0.5, 0.2638], ["H", 0.5, 0.8333, 0.2638], ["H", 0.5, 0.3333, 0.2638], ["H", 0.6667, 0.6667, 0.2638], ["H", 0.8333, 0.0, 0.2638], ["H", 0.6667, 0.1667, 0.2638], ["H", 0.8333, 0.5, 0.2638], ["H", 0.0, 0.8333, 0.2638], ["H", 0.0, 0.3333, 0.2638], ["O", 0.1708, 0.0019, 0.6976], ["Sn", 0.77, 0.3221, 0.8528], ["O", 0.8312, 0.159, 0.6522], ["Sn", 0.6624, 0.6635, 0.6766], ["O", 0.9608, 0.6553, 0.7129], ["Sc", 0.9987, 0.7986, 0.6851], ["O", 0.7183, 0.7694, 0.8875], ["O", 0.6233, 0.7022, 0.7605], ["O", 0.5232, 0.848, 0.8673], ["O", 0.3549, 0.3266, 0.7029], ["O", 0.1082, 0.6206, 0.7832], ["O", 0.6593, 0.0984, 0.775], ["Sn", 0.548, 0.6167, 0.8041], ["O", 0.6501, 0.8395, 0.8092], ["O", 0.3355, 0.1746, 0.6511], ["O", 0.1821, 0.3641, 0.9095], ["Sn", 0.7161, 0.2247, 0.9307], ["Sn", 0.963, 0.3454, 0.6805], ["O", 0.9205, 0.3266, 0.9168], ["O", 0.9924, 0.1744, 0.6995], ["O", 0.3399, 0.6691, 0.9634], ["O", 0.8233, 0.3812, 0.8092], ["O", 0.0065, 0.0313, 0.9617], ["O", 0.8673, 0.0281, 0.7767], ["O", 0.4306, 0.8443, 0.7619], ["O", 0.3101, 0.5271, 0.743], ["O", 0.179, 0.3435, 0.965], ["O", 0.7882, 0.5493, 0.7733], ["Sc", 0.6544, 0.1662, 0.7299], ["O", 0.3722, 0.9159, 0.9129], ["O", 0.5159, 0.4922, 0.6507], ["O", 0.0018, 0.3825, 0.8531], ["O", 0.0205, 0.8344, 0.7982], ["O", 0.9246, 0.5929, 0.8505], ["Sc", 0.3073, 0.6355, 0.6972], ["O", 0.8311, 0.6754, 0.6511], ["O", 0.2768, 0.8436, 0.8326], ["O", 0.5108, 0.5141, 0.9638], ["Sn", 0.5198, 0.3181, 0.6805], ["O", 0.347, 0.6021, 0.8066], ["Sc", 0.6226, 0.3565, 0.7891], ["Sn", 0.9896, 0.6598, 0.9379], ["O", 0.6752, 0.8384, 0.6513], ["O", 0.2745, 0.5886, 0.8679], ["O", 0.7705, 0.1356, 0.8391], ["O", 0.9939, 0.4934, 0.6502], ["Sn", 0.3106, 0.7646, 0.7966], ["O", 0.5139, 0.017, 0.9647], ["Sn", 0.1058, 0.0818, 0.8739], ["Sn", 0.8587, 0.2149, 0.7932], ["Sn", 0.0849, 0.4676, 0.8917], ["O", 0.9982, 0.5136, 0.9638], ["O", 0.6558, 0.8239, 0.9618], ["Sn", 0.8665, 0.8811, 0.8048], ["O", 0.8922, 0.3355, 0.7537], ["O", 0.8312, 0.6737, 0.9637], ["O", 0.7535, 0.6727, 0.8248], ["Sc", 0.8193, 0.4817, 0.7321], ["O", 0.4605, 0.4988, 0.8426], ["O", 0.6859, 0.9909, 0.7186], ["O", 0.3314, 0.1547, 0.9623], ["O", 0.3039, 0.8079, 0.706], ["Sc", 0.4492, 0.3255, 0.8685], ["O", 0.4743, 0.6826, 0.918], ["O", 0.151, 0.8346, 0.9613], ["O", 0.8311, 0.1729, 0.964], ["O", 0.6727, 0.3322, 0.9618], ["Sn", 0.8103, 0.9976, 0.6835], ["O", 0.154, 0.3235, 0.6523], ["Sc", 0.7425, 0.985, 0.872], ["O", 0.3288, 0.6558, 0.6521], ["O", 0.9988, 0.0107, 0.6519], ["Sc", 0.1107, 0.4567, 0.7561], ["Sc", 0.268, 0.0138, 0.929], ["O", 0.1227, 0.6577, 0.9063], ["Sn", 0.4812, 0.5096, 0.736], ["O", 0.4866, 0.9944, 0.6504], ["Sc", 0.9992, 0.1896, 0.9363], ["Sn", 0.9388, 0.6211, 0.8046], ["Sn", 0.8766, 0.7366, 0.8694], ["Sc", 0.6725, 0.6541, 0.9298], ["O", 0.9206, 0.9472, 0.8477], ["O", 0.0775, 0.3284, 0.7955], ["O", 0.66, 0.3343, 0.6499], ["Sn", 0.3457, 0.4812, 0.9368], ["O", 0.4825, 0.4337, 0.7793], ["O", 0.829, 0.8314, 0.6987], ["O", 0.8294, 0.6193, 0.9092], ["O", 0.7862, 0.318, 0.7008], ["O", 0.9508, 0.0909, 0.8966], ["O", 0.2273, 0.25, 0.8481], ["Sc", 0.4956, 0.6494, 0.8737], ["Sn", 0.17, 0.1769, 0.6808], ["O", 0.3001, 0.152, 0.8954], ["O", 0.162, 0.8402, 0.6508], ["Sn", 0.3335, 0.9636, 0.6805], ["O", 0.0688, 0.8861, 0.8901], ["O", 0.6607, 0.2879, 0.8921], ["Sn", 0.5046, 0.8643, 0.9372], ["O", 0.5093, 0.6548, 0.7024], ["O", 0.4864, 0.1385, 0.7012], ["O", 0.6087, 0.3059, 0.7479], ["O", 0.6749, 0.0297, 0.9139], ["Sc", 0.3163, 0.8025, 0.8729], ["O", 0.1052, 0.477, 0.7091], ["Sn", 0.6409, 0.9033, 0.7625], ["O", 0.6433, 0.5012, 0.7067], ["O", 0.4969, 0.4777, 0.9037], ["O", 0.58, 0.3106, 0.8371], ["Sc", 0.2048, 0.4171, 0.8316]]}, "structure_after_r2scan": {"lattice_angstrom": [[9.228, 5.328, 0.0], [-9.228, 5.328, 0.0], [0.0, 0.0, 44.626]], "sites_fractional": [["Si", 0.9985, 0.4978, 0.6142], ["Si", 0.1653, 0.8309, 0.614], ["Si", 0.9986, 0.9987, 0.6145], ["Si", 0.1648, 0.3312, 0.615], ["Si", 0.3313, 0.663, 0.6164], ["Si", 0.3333, 0.1657, 0.6129], ["Si", 0.4997, 0.4957, 0.6137], ["Si", 0.6645, 0.8323, 0.6136], ["Si", 0.4962, 0.9963, 0.6143], ["Si", 0.6653, 0.3315, 0.6136], ["Si", 0.8321, 0.6646, 0.6141], ["Si", 0.8305, 0.1631, 0.6142], ["C", 0.1661, 0.6648, 0.6006], ["C", 0.3312, 0.9985, 0.5998], ["C", 0.1654, 0.165, 0.6006], ["C", 0.3323, 0.4968, 0.6011], ["C", 0.4979, 0.8303, 0.6006], ["C", 0.4988, 0.3308, 0.5993], ["C", 0.6651, 0.6652, 0.6003], ["C", 0.8321, 0.9981, 0.6003], ["C", 0.6653, 0.1639, 0.6004], ["C", 0.8325, 0.499, 0.6], ["C", 0.9984, 0.8321, 0.6005], ["C", 0.9983, 0.3302, 0.6005], ["Si", 0.1668, 0.6664, 0.5582], ["Si", 0.3329, 0.9996, 0.5577], ["Si", 0.1664, 0.1664, 0.5579], ["Si", 0.3329, 0.4994, 0.5583], ["Si", 0.4993, 0.8324, 0.5581], ["Si", 0.4996, 0.3328, 0.5574], ["Si", 0.6661, 0.6663, 0.5578], ["Si", 0.833, 0.9997, 0.5578], ["Si", 0.6666, 0.1661, 0.5579], ["Si", 0.8334, 0.5001, 0.5578], ["Si", 0.9997, 0.833, 0.5579], ["Si", 0.9997, 0.3327, 0.558], ["C", 0.1667, 0.5, 0.5437], ["C", 0.3333, 0.8333, 0.5437], ["C", 0.1667, 1.0, 0.5437], ["C", 0.3333, 0.3333, 0.5437], ["C", 0.5, 0.6667, 0.5437], ["C", 0.5, 0.1667, 0.5437], ["C", 0.6667, 0.5, 0.5437], ["C", 0.8333, 0.8333, 0.5437], ["C", 0.6667, 1.0, 0.5437], ["C", 0.8333, 0.3333, 0.5437], ["C", 0.0, 0.6667, 0.5437], ["C", 0.0, 0.1667, 0.5437], ["Si", 0.1667, 0.5, 0.5012], ["Si", 0.3333, 0.8333, 0.5012], ["Si", 0.1667, 1.0, 0.5012], ["Si", 0.3333, 0.3333, 0.5012], ["Si", 0.5, 0.6667, 0.5012], ["Si", 0.5, 0.1667, 0.5012], ["Si", 0.6667, 0.5, 0.5012], ["Si", 0.8333, 0.8333, 0.5012], ["Si", 0.6667, 1.0, 0.5012], ["Si", 0.8333, 0.3333, 0.5012], ["Si", 0.0, 0.6667, 0.5012], ["Si", 0.0, 0.1667, 0.5012], ["C", 0.1667, 0.6667, 0.4871], ["C", 0.3333, 0.0, 0.4871], ["C", 0.1667, 0.1667, 0.4871], ["C", 0.3333, 0.5, 0.4871], ["C", 0.5, 0.8333, 0.4871], ["C", 0.5, 0.3333, 0.4871], ["C", 0.6667, 0.6667, 0.4871], ["C", 0.8333, 0.0, 0.4871], ["C", 0.6667, 0.1667, 0.4871], ["C", 0.8333, 0.5, 0.4871], ["C", 0.0, 0.8333, 0.4871], ["C", 0.0, 0.3333, 0.4871], ["Si", 0.1667, 0.6667, 0.4448], ["Si", 0.3333, 0.0, 0.4448], ["Si", 0.1667, 0.1667, 0.4448], ["Si", 0.3333, 0.5, 0.4448], ["Si", 0.5, 0.8333, 0.4448], ["Si", 0.5, 0.3333, 0.4448], ["Si", 0.6667, 0.6667, 0.4448], ["Si", 0.8333, 0.0, 0.4448], ["Si", 0.6667, 0.1667, 0.4448], ["Si", 0.8333, 0.5, 0.4448], ["Si", 0.0, 0.8333, 0.4448], ["Si", 0.0, 0.3333, 0.4448], ["C", 1.0, 0.5, 0.4308], ["C", 0.1667, 0.8333, 0.4308], ["C", 0.0, 0.0, 0.4308], ["C", 0.1667, 0.3333, 0.4308], ["C", 0.3333, 0.6667, 0.4308], ["C", 0.3333, 0.1667, 0.4308], ["C", 0.5, 0.5, 0.4308], ["C", 0.6667, 0.8333, 0.4308], ["C", 0.5, 1.0, 0.4308], ["C", 0.6667, 0.3333, 0.4308], ["C", 0.8333, 0.6667, 0.4308], ["C", 0.8333, 0.1667, 0.4308], ["Si", 1.0, 0.5, 0.3884], ["Si", 0.1667, 0.8333, 0.3884], ["Si", 0.0, 0.0, 0.3884], ["Si", 0.1667, 0.3333, 0.3884], ["Si", 0.3333, 0.6667, 0.3884], ["Si", 0.3333, 0.1667, 0.3884], ["Si", 0.5, 0.5, 0.3884], ["Si", 0.6667, 0.8333, 0.3884], ["Si", 0.5, 1.0, 0.3884], ["Si", 0.6667, 0.3333, 0.3884], ["Si", 0.8333, 0.6667, 0.3884], ["Si", 0.8333, 0.1667, 0.3884], ["C", 0.1667, 0.6667, 0.3743], ["C", 0.3333, 0.0, 0.3743], ["C", 0.1667, 0.1667, 0.3743], ["C", 0.3333, 0.5, 0.3743], ["C", 0.5, 0.8333, 0.3743], ["C", 0.5, 0.3333, 0.3743], ["C", 0.6667, 0.6667, 0.3743], ["C", 0.8333, 0.0, 0.3743], ["C", 0.6667, 0.1667, 0.3743], ["C", 0.8333, 0.5, 0.3743], ["C", 0.0, 0.8333, 0.3743], ["C", 0.0, 0.3333, 0.3743], ["H", 0.1667, 0.6667, 0.3503], ["H", 0.3333, 0.0, 0.3503], ["H", 0.1667, 0.1667, 0.3503], ["H", 0.3333, 0.5, 0.3503], ["H", 0.5, 0.8333, 0.3503], ["H", 0.5, 0.3333, 0.3503], ["H", 0.6667, 0.6667, 0.3503], ["H", 0.8333, 0.0, 0.3503], ["H", 0.6667, 0.1667, 0.3503], ["H", 0.8333, 0.5, 0.3503], ["H", 0.0, 0.8333, 0.3503], ["H", 0.0, 0.3333, 0.3503], ["Si", 0.0002, 0.5019, 1.0], ["Si", 0.1655, 0.8351, 0.9992], ["Si", 0.002, 0.0057, 0.9984], ["Si", 0.1701, 0.335, 0.0017], ["Si", 0.3344, 0.6673, 0.9998], ["Si", 0.3342, 0.1683, 0.9992], ["Si", 0.5037, 0.5015, 0.0012], ["Si", 0.6677, 0.8341, 0.9991], ["Si", 0.5005, 0.003, 0.0007], ["Si", 0.6689, 0.3325, 0.9984], ["Si", 0.8344, 0.6688, 0.0005], ["Si", 0.833, 0.1665, 0.0006], ["C", 0.1679, 0.669, 0.0133], ["C", 0.3325, 0.0002, 0.0135], ["C", 0.1687, 0.1681, 0.0144], ["C", 0.3365, 0.5024, 0.0144], ["C", 0.501, 0.8352, 0.0135], ["C", 0.5027, 0.3339, 0.0133], ["C", 0.6687, 0.669, 0.0141], ["C", 0.8333, 0.9999, 0.0137], ["C", 0.6673, 0.1679, 0.0142], ["C", 0.8329, 0.5006, 0.0137], ["C", 0.001, 0.8366, 0.0132], ["C", 0.0011, 0.3349, 0.0138], ["Si", 0.1669, 0.6674, 0.0561], ["Si", 0.3325, 0.9996, 0.0562], ["Si", 0.1669, 0.1664, 0.0563], ["Si", 0.3339, 0.5004, 0.0566], ["Si", 0.5003, 0.8338, 0.0561], ["Si", 0.5006, 0.3332, 0.056], ["Si", 0.6673, 0.6673, 0.0564], ["Si", 0.8332, 0.9996, 0.056], ["Si", 0.6667, 0.167, 0.0564], ["Si", 0.8327, 0.4996, 0.0561], ["Si", 0.0004, 0.8343, 0.056], ["Si", 1.0, 0.3335, 0.0563], ["C", 0.1667, 0.5, 0.0704], ["C", 0.3333, 0.8333, 0.0704], ["C", 0.1667, 1.0, 0.0704], ["C", 0.3333, 0.3333, 0.0704], ["C", 0.5, 0.6667, 0.0704], ["C", 0.5, 0.1667, 0.0704], ["C", 0.6667, 0.5, 0.0704], ["C", 0.8333, 0.8333, 0.0704], ["C", 0.6667, 1.0, 0.0704], ["C", 0.8333, 0.3333, 0.0704], ["C", 0.0, 0.6667, 0.0704], ["C", 0.0, 0.1667, 0.0704], ["Si", 0.1667, 0.5, 0.1128], ["Si", 0.3333, 0.8333, 0.1128], ["Si", 0.1667, 1.0, 0.1128], ["Si", 0.3333, 0.3333, 0.1128], ["Si", 0.5, 0.6667, 0.1128], ["Si", 0.5, 0.1667, 0.1128], ["Si", 0.6667, 0.5, 0.1128], ["Si", 0.8333, 0.8333, 0.1128], ["Si", 0.6667, 1.0, 0.1128], ["Si", 0.8333, 0.3333, 0.1128], ["Si", 0.0, 0.6667, 0.1128], ["Si", 0.0, 0.1667, 0.1128], ["C", 0.1667, 0.6667, 0.127], ["C", 0.3333, 0.0, 0.127], ["C", 0.1667, 0.1667, 0.127], ["C", 0.3333, 0.5, 0.127], ["C", 0.5, 0.8333, 0.127], ["C", 0.5, 0.3333, 0.127], ["C", 0.6667, 0.6667, 0.127], ["C", 0.8333, 0.0, 0.127], ["C", 0.6667, 0.1667, 0.127], ["C", 0.8333, 0.5, 0.127], ["C", 0.0, 0.8333, 0.127], ["C", 0.0, 0.3333, 0.127], ["Si", 0.1667, 0.6667, 0.1693], ["Si", 0.3333, 0.0, 0.1693], ["Si", 0.1667, 0.1667, 0.1693], ["Si", 0.3333, 0.5, 0.1693], ["Si", 0.5, 0.8333, 0.1693], ["Si", 0.5, 0.3333, 0.1693], ["Si", 0.6667, 0.6667, 0.1693], ["Si", 0.8333, 0.0, 0.1693], ["Si", 0.6667, 0.1667, 0.1693], ["Si", 0.8333, 0.5, 0.1693], ["Si", 0.0, 0.8333, 0.1693], ["Si", 0.0, 0.3333, 0.1693], ["C", 1.0, 0.5, 0.1833], ["C", 0.1667, 0.8333, 0.1833], ["C", 0.0, 0.0, 0.1833], ["C", 0.1667, 0.3333, 0.1833], ["C", 0.3333, 0.6667, 0.1833], ["C", 0.3333, 0.1667, 0.1833], ["C", 0.5, 0.5, 0.1833], ["C", 0.6667, 0.8333, 0.1833], ["C", 0.5, 1.0, 0.1833], ["C", 0.6667, 0.3333, 0.1833], ["C", 0.8333, 0.6667, 0.1833], ["C", 0.8333, 0.1667, 0.1833], ["Si", 1.0, 0.5, 0.2257], ["Si", 0.1667, 0.8333, 0.2257], ["Si", 0.0, 0.0, 0.2257], ["Si", 0.1667, 0.3333, 0.2257], ["Si", 0.3333, 0.6667, 0.2257], ["Si", 0.3333, 0.1667, 0.2257], ["Si", 0.5, 0.5, 0.2257], ["Si", 0.6667, 0.8333, 0.2257], ["Si", 0.5, 1.0, 0.2257], ["Si", 0.6667, 0.3333, 0.2257], ["Si", 0.8333, 0.6667, 0.2257], ["Si", 0.8333, 0.1667, 0.2257], ["C", 0.1667, 0.6667, 0.2398], ["C", 0.3333, 0.0, 0.2398], ["C", 0.1667, 0.1667, 0.2398], ["C", 0.3333, 0.5, 0.2398], ["C", 0.5, 0.8333, 0.2398], ["C", 0.5, 0.3333, 0.2398], ["C", 0.6667, 0.6667, 0.2398], ["C", 0.8333, 0.0, 0.2398], ["C", 0.6667, 0.1667, 0.2398], ["C", 0.8333, 0.5, 0.2398], ["C", 0.0, 0.8333, 0.2398], ["C", 0.0, 0.3333, 0.2398], ["H", 0.1667, 0.6667, 0.2638], ["H", 0.3333, 0.0, 0.2638], ["H", 0.1667, 0.1667, 0.2638], ["H", 0.3333, 0.5, 0.2638], ["H", 0.5, 0.8333, 0.2638], ["H", 0.5, 0.3333, 0.2638], ["H", 0.6667, 0.6667, 0.2638], ["H", 0.8333, 0.0, 0.2638], ["H", 0.6667, 0.1667, 0.2638], ["H", 0.8333, 0.5, 0.2638], ["H", 0.0, 0.8333, 0.2638], ["H", 0.0, 0.3333, 0.2638], ["O", 0.1728, 0.9979, 0.6972], ["Sn", 0.7727, 0.3113, 0.8525], ["O", 0.8326, 0.1557, 0.6521], ["Sn", 0.6612, 0.6586, 0.6765], ["O", 0.9589, 0.6518, 0.7131], ["Sc", 0.9997, 0.7941, 0.6846], ["O", 0.7205, 0.7551, 0.8871], ["O", 0.6227, 0.6836, 0.7595], ["O", 0.5275, 0.8346, 0.8668], ["O", 0.3569, 0.3172, 0.7029], ["O", 0.1068, 0.601, 0.7822], ["O", 0.6562, 0.0767, 0.7745], ["Sn", 0.5444, 0.5977, 0.8036], ["O", 0.6456, 0.8191, 0.8077], ["O", 0.3364, 0.1735, 0.6509], ["O", 0.1881, 0.3564, 0.9093], ["Sn", 0.724, 0.2213, 0.931], ["Sn", 0.9667, 0.3412, 0.6795], ["O", 0.9262, 0.3167, 0.9166], ["O", 0.9949, 0.1692, 0.6993], ["O", 0.3423, 0.6643, 0.9628], ["O", 0.8227, 0.3625, 0.8083], ["O", 0.0058, 0.0254, 0.9625], ["O", 0.8659, 0.0076, 0.776], ["O", 0.4299, 0.8187, 0.7603], ["O", 0.3047, 0.5028, 0.7433], ["O", 0.1792, 0.3402, 0.9648], ["O", 0.7892, 0.5356, 0.7736], ["Sc", 0.6621, 0.1579, 0.7296], ["O", 0.3773, 0.8994, 0.912], ["O", 0.5164, 0.489, 0.6508], ["O", 0.0048, 0.3675, 0.8533], ["O", 0.0165, 0.814, 0.8001], ["O", 0.9127, 0.5623, 0.8502], ["Sc", 0.3068, 0.6298, 0.6968], ["O", 0.8306, 0.6721, 0.6511], ["O", 0.2775, 0.8234, 0.8307], ["O", 0.5126, 0.5083, 0.9639], ["Sn", 0.5215, 0.3109, 0.6798], ["O", 0.3432, 0.5801, 0.8062], ["Sc", 0.6216, 0.3407, 0.7889], ["Sn", 0.9968, 0.6577, 0.9378], ["O", 0.6745, 0.8342, 0.6514], ["O", 0.2771, 0.5775, 0.8675], ["O", 0.7675, 0.122, 0.8392], ["O", 0.9952, 0.4913, 0.6503], ["Sn", 0.3112, 0.7435, 0.7951], ["O", 0.4995, 0.008, 0.9633], ["Sn", 0.1045, 0.0601, 0.8733], ["Sn", 0.8549, 0.1935, 0.7932], ["Sn", 0.089, 0.4579, 0.8916], ["O", 0.9982, 0.5085, 0.9635], ["O", 0.6577, 0.8223, 0.962], ["Sn", 0.863, 0.8637, 0.8052], ["O", 0.8879, 0.3088, 0.7531], ["O", 0.8353, 0.6715, 0.9632], ["O", 0.7506, 0.6575, 0.8259], ["Sc", 0.8201, 0.4752, 0.7311], ["O", 0.4604, 0.4827, 0.8426], ["O", 0.688, 0.9796, 0.7176], ["O", 0.3352, 0.1631, 0.963], ["O", 0.3013, 0.8012, 0.7059], ["Sc", 0.4469, 0.3095, 0.8689], ["O", 0.4816, 0.6736, 0.918], ["O", 0.1571, 0.8353, 0.9608], ["O", 0.8322, 0.1663, 0.9639], ["O", 0.673, 0.3259, 0.9614], ["Sn", 0.815, 0.9932, 0.6823], ["O", 0.1536, 0.3204, 0.6524], ["Sc", 0.7464, 0.9743, 0.8724], ["O", 0.3298, 0.6543, 0.6522], ["O", 0.9986, 0.0068, 0.652], ["Sc", 0.1056, 0.4329, 0.7554], ["Sc", 0.3037, 0.0188, 0.9324], ["O", 0.1237, 0.6473, 0.9059], ["Sn", 0.479, 0.4944, 0.7352], ["O", 0.4868, 0.9914, 0.6502], ["Sc", 0.0036, 0.1802, 0.9367], ["Sn", 0.9402, 0.6007, 0.8044], ["Sn", 0.8687, 0.7113, 0.8684], ["Sc", 0.6747, 0.6425, 0.9301], ["O", 0.9164, 0.9478, 0.8461], ["O", 0.0736, 0.307, 0.7958], ["O", 0.6629, 0.3325, 0.6497], ["Sn", 0.3484, 0.4746, 0.9372], ["O", 0.4826, 0.4175, 0.7787], ["O", 0.8285, 0.8257, 0.6985], ["O", 0.8325, 0.6085, 0.9094], ["O", 0.7905, 0.3131, 0.7005], ["O", 0.9565, 0.0741, 0.8976], ["O", 0.2302, 0.2326, 0.8488], ["Sc", 0.4974, 0.6355, 0.8737], ["Sn", 0.172, 0.172, 0.6801], ["O", 0.2977, 0.1276, 0.8961], ["O", 0.1631, 0.8376, 0.6507], ["Sn", 0.3349, 0.9581, 0.6803], ["O", 0.0662, 0.86, 0.8826], ["O", 0.6662, 0.2781, 0.8923], ["Sn", 0.5094, 0.8557, 0.9373], ["O", 0.5065, 0.645, 0.7027], ["O", 0.4907, 0.1329, 0.7008], ["O", 0.6136, 0.2951, 0.7476], ["O", 0.6786, 0.0232, 0.9141], ["Sc", 0.3202, 0.7911, 0.8718], ["O", 0.1037, 0.472, 0.7092], ["Sn", 0.6421, 0.8853, 0.7608], ["O", 0.6433, 0.4932, 0.7063], ["O", 0.4966, 0.4634, 0.9037], ["O", 0.5811, 0.2972, 0.8375], ["Sc", 0.2027, 0.3967, 0.8317]]}, "definitions": "The barrier for holes is the channel's valence edge less the insulator's, and that for electrons is the insulator's conduction edge less the channel's. By our own rule, the glass's valence edge passes over one filled level for every 20 anions, which in oxides usually puts it 0.2 to 0.7 eV under the highest, and with nitrogen can put it further. Its conduction edge passes over up to as many empty levels that are spread over fewer than ten atoms.", "run_times": ["r²SCAN and HSE06 on the channel's crystal (8 atoms): 8 s on 16 vCPUs (Intel Xeon).", "melt, quench and vibrations of the glass with PET-MAD, 6 runs (112 atoms): 2,767 to 2,899 s each on 4 vCPUs (AMD EPYC).", "r²SCAN relaxation of the glass in the DFT code, 6 runs (112 atoms): 122 to 1,559 s each on 16 vCPUs (AMD EPYC, Intel Xeon).", "levels of the glass in the DFT code, once with HSE06 and twice with dielectric-dependent PBE0, 6 runs (112 atoms): 342 to 696 s each on 16 vCPUs (AMD EPYC, Intel Xeon).", "melt and quench of the insulator on the channel with PET-MAD, 10 runs (278 atoms): 900 to 1,630 s each on 16 vCPUs (AMD EPYC, Intel Xeon).", "r²SCAN relaxation of the stack in the DFT code, 10 runs (374 atoms): 197 to 1,348 s each on 16 vCPUs (Intel Xeon)."]}